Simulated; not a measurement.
{"formula": "SrZn2AsN", "space_group": "Cmcm", "property": "band gap", "method": {"name": "HSE06, without phonons or spin–orbit coupling, but for the values that name the coupling", "program": "dft", "known_error": "In our tests on 27 semiconductors to which it gave under 1 eV, HSE06 missed the measured gap by 0.2 eV on average."}, "notes": ["HSE06's band edges were sought on its k-mesh, at points where the ground state's bands lie at or near their edges, and where its own levels pointed to a narrower gap. So a place that symmetry doesn't fix is usually taken from those bands, and is only rough.", "Coordinates of k are in the reciprocal axes of the conventional cell."], "structure": {"cell": {"a": 3.914, "b": 12.278, "c": 7.298}, "sites": [["Sr", "4c", 0, 0.4609, 0.25], ["Zn", "8f", 0, 0.1503, 0.0591], ["As", "4c", 0, 0.7319, 0.25], ["N", "4a", 0, 0, 0]], "relaxed_in": "r²SCAN", "starting_structure": "a calculated one from the Alexandria database"}, "values": {"band_gap_eV": 0.68, "gap_type": "indirect", "valence_top_at": "Γ", "conduction_bottom_at": "near k = (0.49, 0, 0.47)", "least_direct_gap_eV": 0.73, "least_direct_gap_at": "Γ", "band_gap_with_spin_orbit_eV": 0.66}, "ground_state": {"method": "r²SCAN", "program": "dft", "energy_above_hull_meV_per_atom": 48, "band_gap_eV": 0.29, "magnetic_order": "none"}, "notes_on_the_results": {"notes": ["The gap with spin–orbit coupling is HSE06's, less the 0.02 eV that the coupling takes from the gap in r²SCAN on this structure."]}, "run_times": {"this_property": ["HSE06 single point with band energies, 2 runs (10 atoms, 96 k-points): 21 s (bands at 5 k-points) and 24 s (bands at 4 k-points) on 16 vCPUs (AMD EPYC).", "r²SCAN+SOC single point with band energies (10 atoms, 96 k-points, with a search for the band edges over many further k-points): 16 s on 16 vCPUs (AMD EPYC).", "Together these used 16 vCPU-minutes.", "Of these, the runs added for a study of the band edges with spin–orbit coupling (methods run: r²SCAN+SOC) used 4.3 vCPU-minutes.", "A calculation may also rest on runs that weren't added for it."]}}